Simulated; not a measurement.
{"formula": "Cs2KRhI6", "space_group": "Fm-3m", "property": "refractive index and optical absorption", "method": {"name": "r²SCAN+rVV10 by independent particles, moved to HSE06's gap, without excitons, local fields, phonons or spin–orbit coupling", "program": "dft", "known_error": "In our tests on 54 crystals with direct gaps over 1.2 eV, it missed the refractive index measured below the gap by 3% on average, while Abbe numbers were about a quarter too high, and absorption near the edge was often only half the measured."}, "notes": ["If p, d or f levels of I form a band edge, spin–orbit coupling mixes them, which can brighten a weak or forbidden transition, though not one that parity forbids.", "The onsets share the error of HSE06's gap. In our tests on 13 compounds of Ru, Rh or Os without moments, to which it gave under 2.3 eV, HSE06's gap was always wider than the measured one, by 0.35 eV on average.", "The remaining notes are on the crystal's structure and ground state.", "In our tests on compounds of Rh, Ir, Pd, Pt or Au with oxygen or a halogen, the gap in r²SCAN+rVV10 was typically 30 to 50% narrower than HSE06's, which may itself be too wide.", "With spin–orbit coupling a gap in r²SCAN+rVV10 is usually too narrow, so it needn't be nearer the real one than the gap without."], "caution": "Some of these results are doubtful; see the notes after them.", "values": {"refractive_index_at_long_wavelengths": 2.1, "electronic_permittivity": 4.39, "refractive_index_at_589_nm": 2.33, "abbe_number": null, "onset_of_direct_absorption_at_1_per_μm_eV": 2.45, "onset_above_band_gap_eV": 0.52, "onset_of_direct_absorption_at_10_per_μm_eV": 2.64, "direct_absorption_at_589_nm_per_μm": 0, "efficiency_of_an_ideal_solar_cell_0.5_μm_thick_by_direct_absorption_percent": 11.6}, "structure": {"cell": {"a": 11.886}, "sites": [["Cs", "8c", 0.25, 0.25, 0.25], ["K", "4a", 0, 0, 0], ["Rh", "4b", 0.5, 0.5, 0.5], ["I", "24e", 0.2745, 0, 0]], "relaxed_in": "r²SCAN+rVV10", "starting_structure": "a calculated one from the Alexandria database"}, "ground_state": {"method": "r²SCAN+rVV10", "program": "dft", "energy_above_hull_meV_per_atom": 59, "magnetic_order": "none"}, "notes_on_the_results": {"notes": ["Every transition is moved up by 0.64 eV, which makes the least direct gap 1.95 eV, as in HSE06. The band gap in HSE06 is 1.93 eV, and without phonons nothing is absorbed between the two.", "The transition across r²SCAN+rVV10's least direct gap, at X, is forbidden or nearly so: its Kane energy 2|p|²/m is under 0.01 eV. The first transition at that point whose mean Kane energy is 1 eV or more lies 1.21 eV higher.", "Direct absorption that is under 1 per μm, but can still matter in a thick piece, begins at the least direct gap of 1.95 eV.", "Up to 9 eV, the mean ε₂, smoothed by 0.1 eV, has peaks of 5.0 at 3.2 eV, 6.3 at 5.0 eV and 7.1 at 7.1 eV.", "The index rises by 0.4424 from 656 to 486 nm, for an Abbe number of 3.0, which doesn't count, since the crystal absorbs at or near those wavelengths.", "Sunlight (AM1.5G) offers 16.2 mA/cm² above the band gap of 1.93 eV, of which a film 500 nm thick on a mirror, with no reflection at its front, absorbs 7.8. With only the radiative loss of a perfect absorber with that gap, a film's efficiency would be 11.6%.", "Spin–orbit coupling, which is left out, narrows the least direct gap by 0.06 eV, and may move the onsets by as much."]}, "run_times": {"this_property": ["HSE06 single point (10 atoms, 4×4×4 k-mesh): 36 s on 16 vCPUs (Intel Xeon).", "r²SCAN+rVV10 single point with independent-particle optics (10 atoms, 4×4×4 k-mesh, 148 bands, k·p interpolation between the k-points): 66 s on 4 vCPUs (Intel Xeon).", "r²SCAN+rVV10 single point with independent-particle optics (10 atoms, 4×4×4 k-mesh, 1 k-point for the optics, 24 empty bands): 46 s on 4 vCPUs (Intel Xeon).", "Together these used 17 vCPU-minutes."]}}